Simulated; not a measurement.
{"formula": "Cu2Ga2TeSe3", "space_group": "C2", "property": "elastic stiffness", "method": {"name": "r²SCAN, from the stresses under strains of about 1% with the atoms relaxed, at 0 K", "program": "dft", "known_error": "In our tests of r²SCAN on semiconductors and insulators without moments, the bulk modulus was typically 6% from the measured one (167 crystals), and the shear modulus 4%, mostly too high (57)."}, "notes": ["The constants are the independent ones, in Voigt's notation, with x along a and y in the plane of a and b.", "The first three moduli are a polycrystal's, as Hill's means of Reuss's and Voigt's bounds, and they give the sound speeds and the Debye temperature. The hydrostatic bulk modulus is a single crystal's, in the limit of zero pressure. The minimum conductivity is Cahill's estimate of what vibrations alone would carry in the same solid fully disordered, at high temperature, and isn't the crystal's.", "An elastically stable crystal can still have unstable vibrations.", "The values leave out spin–orbit coupling.", "The remaining notes are on the crystal's structure and ground state.", "r²SCAN puts Cu's and Ag's filled d levels too high, so such a compound's gap is typically 0.6 to 1.1 eV too narrow, and can close."], "values": {"bulk_modulus_GPa": 65.0, "shear_modulus_GPa": 30.9, "young_modulus_GPa": 80.1, "poisson_ratio": 0.29, "elastically_stable": true, "elastic_constants_GPa": {"C11": 106, "C12": 51.7, "C13": 37.9, "C22": 91.2, "C23": 51.9, "C33": 105, "C44": 42.0, "C55": 27.9, "C66": 42.1, "C15": -11.5, "C25": 0.5, "C35": 11.1, "C46": -0.2}, "density_g_per_cm3": 5.66, "hydrostatic_bulk_modulus_GPa": 65.0, "bulk_modulus_bounds_GPa": [65.0, 65.0], "shear_modulus_bounds_GPa": [28.8, 33.1], "universal_anisotropy_index": 0.76, "bulk_over_shear_modulus": 2.1, "young_moduli_along_x_y_z_GPa": [69.7, 53.8, 68.6], "linear_compressibilities_along_x_y_z_per_TPa": [5.04, 5.16, 5.18], "longitudinal_sound_speed_km_per_s": 4.33, "transverse_sound_speed_km_per_s": 2.34, "mean_sound_speed_km_per_s": 2.61, "debye_temperature_K": 273, "minimum_lattice_thermal_conductivity_W_per_m_K": 0.62}, "structure": {"cell": {"a": 12.648, "b": 5.708, "c": 5.725, "beta": 116.41}, "sites": [["Cu", "4c", 0.1316, 0, 0.8688], ["Ga", "4c", 0.1282, 0.5232, 0.388], ["Te", "2a", 0, 0.2506, 0], ["Se", "2b", 0, 0.7701, 0.5], ["Se", "4c", 0.2498, 0.2641, 0.7513]], "relaxed_in": "r²SCAN", "starting_structure": "a calculated one from the Open Quantum Materials Database"}, "ground_state": {"method": "r²SCAN", "program": "dft", "energy_above_hull_meV_per_atom": 14, "magnetic_order": "none"}, "run_times": {"this_property": ["r²SCAN relaxation in a fixed cell for the elastic constants, 8 runs (8 atoms, 288 k-points): from 25 s to 53 s (both of those: 4 steps) on 16 vCPUs (AMD EPYC), summing to 5.1 min."]}}